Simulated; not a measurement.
{"formula": "Ba2FeInO6", "space_group": "Fm-3m", "property": "plasma frequency and Fermi velocity", "method": {"name": "r²SCAN+U (U = 2.5 eV on Fe)", "program": "The DFT code and BoltzTraP2 26.3.1", "known_error": "In our tests on 28 metals, its plasma frequencies missed the measured ones by 13% in the median and were mostly too high, most of all in the magnets Fe and FeSn, at 1.7 and 2.6 times the measured."}, "notes": ["BoltzTraP2 interpolated the bands from 145 irreducible k-points. The sums over the Fermi surface are at 300 K, without spin–orbit coupling. The plasma frequency is Drude's, unscreened. All electrons are taken to have one mean free path λ, which isn't calculated. Correlations that make electrons heavier are left out.", "These figures depend on the U, and this method can leave a real Mott insulator metallic.", "These are the figures of the magnetic order that is given, and can change much with that order.", "The remaining notes are on the crystal's structure and ground state.", "r²SCAN+U can choose the wrong magnetic order, or give one to a crystal that really has none."], "caution": "The crystal's structure or ground state is in some doubt; see the notes after the results.", "values": {"plasma_frequency_eV": 1.88, "rms_fermi_velocity_1e5_m_per_s": 2.63, "resistivity_times_mean_free_path_1e-16_ohm_m2": 51.1, "spin_polarisation_of_current_percent": 63}, "structure": {"cell": {"a": 8.113}, "sites": [["Ba", "8c", 0.25, 0.25, 0.25], ["Fe", "4a", 0, 0, 0], ["In", "4b", 0.5, 0.5, 0.5], ["O", "24e", 0.235, 0, 0]], "relaxed_in": "r²SCAN+U (U = 2.5 eV on Fe)", "starting_structure": "a calculated one from the Alexandria database"}, "ground_state": {"method": "r²SCAN+U", "program": "dft", "energy_above_hull_meV_per_atom": 45, "magnetic_order": "ferromagnetic"}, "notes_on_the_results": {"notes": ["The mean plasma frequency is 1.70 eV for the majority spin and 0.80 eV for the minority spin, which add in squares. In these sums the two spins have 0.04 and 0.22 states per eV and atom, with root-mean-square velocities of 6.01 and 1.23 × 10⁵ m/s. With one relaxation time, the current's spin polarisation is 63%, in favour of the majority spin.", "The remaining notes are on the crystal's structure and ground state.", "The crystal comes out as a metal with its U, which suits insulators: a U favours moments, and an order of charges or orbitals that would open a gap can be missed."]}, "run_times": {"this_property": ["r²SCAN+U single point with band energies, 5 runs (10 atoms, 1,024 k-points, spin-polarised): from 9 s (bands at 29 k-points) to 31 s (bands at 320 k-points) on 16 vCPUs (AMD EPYC), summing to 96 s.", "BoltzTraP2, band interpolation and Boltzmann transport, 3 runs (10 atoms, 13 bands): from 5 s (72 irreducible k-points) to 7 s (145 irreducible k-points) on 4 vCPUs (AMD EPYC), summing to 18 s.", "Together these used 27 vCPU-minutes."]}}